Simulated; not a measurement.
{"formula": "Ba3SrRu2O9", "space_group": "C2/c", "property": "band gap and magnetic moments under pressure", "method": {"name": "r²SCAN, from cells of slightly less and more volume with the shape and atoms relaxed, at 0 K", "program": "dft", "known_error": "In our tests of r²SCAN on nine mostly stiff crystals without moments, the gap's dE/d ln V was on average 1.0 eV from the measured one and its dE/dP 7 meV per GPa, though a soft crystal's error per GPa can be many times that, and those tests say nothing of a magnet's slopes."}, "notes": ["The remaining notes are on the crystal's structure and ground state.", "r²SCAN can choose the wrong magnetic order, or give one to a crystal that really has none."], "caution": "Some of these results are doubtful; see the notes after them.", "structure": {"cell": {"a": 5.999, "b": 10.322, "c": 15.073, "beta": 92.1}, "sites": [["Ba", "4e", 0, 0.0071, 0.25], ["Ba", "8f", 0.01, 0.3346, 0.6025], ["Sr", "4a", 0, 0, 0], ["Ru", "8f", 0.0224, 0.3333, 0.1608], ["O", "4e", 0, 0.485, 0.25], ["O", "8f", 0.0492, 0.1759, 0.0995], ["O", "8f", 0.1785, 0.4057, 0.4241], ["O", "8f", 0.222, 0.2613, 0.2638], ["O", "8f", 0.2249, 0.0935, 0.8908]], "relaxed_in": "r²SCAN", "starting_structure": "a calculated one from the Materials Project"}, "values": {"gap_slope_with_pressure_meV_per_GPa": -10.4, "gap_slope_with_log_volume_eV": 0.98, "least_direct_gap_slope_with_log_volume_eV": 0.94, "log_moment_slope_with_log_volume": 0.4, "hydrostatic_bulk_modulus_GPa": 95.1}, "ground_state": {"method": "r²SCAN", "program": "dft", "energy_above_hull_meV_per_atom": 0, "band_gap_eV": 1.49, "magnetic_order": "antiferromagnetic"}, "notes_on_the_results": {"notes": ["With 2% less and more volume (steps of 0.02 in ln V), and the shape and atoms relaxed, in the same magnetic order, the pressure changes by +1.98 and −1.82 GPa, which is a bulk modulus of 95.1 GPa. Each 1% of volume changes a by 0.32%, b by 0.28% and c by 0.39%, and the angles too.", "The r²SCAN gap changes by −23 meV when squeezed and by +17 meV when stretched, so dE/d ln V is 0.98 eV and dE/dP is −10.4 meV per GPa.", "The least direct gap changes by −22 meV when squeezed and by +16 meV when stretched, so its dE/d ln V is 0.94 eV and its dE/dP is −9.9 meV per GPa.", "The integral of the spin density's size, which is 0.38 μB per atom, changes by −0.93% when squeezed and by +0.68% when stretched, so d ln m/d ln V is 0.40.", "A slope of under 1 eV in the volume is within the method's error, so even its sign is unsure.", "The remaining notes are on the crystal's structure and ground state.", "Without a U, the gap in r²SCAN of a compound with moments on an open d shell can be several times too narrow.", "The ground state leaves out spin–orbit coupling, which is strong on Ru, and can change or remove the moments, and with them the order and any gap."]}, "run_times": {"this_property": ["r²SCAN relaxation in a fixed cell, 9 runs (30 atoms, 96 k-points, spin-polarised): from 62 s (1 step) to 4.1 min (5 steps) on 16 vCPUs (AMD EPYC), summing to 20 min.", "r²SCAN single point with band energies, 3 runs (30 atoms, 96 k-points, bands at 40 k-points, spin-polarised): 74 to 92 s each on 16 vCPUs (AMD EPYC), summing to 4.1 min.", "Together these used 6.4 vCPU-hours."]}}